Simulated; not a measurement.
{"series": "Rh(CH3C(O)CHC(CH2)O)(acac)2* → Rh(acac)2* + CH3C(O)CHC(CH2)O* (acac is acetylacetonate, C5H7O2) on Rh(111)", "what_changes": "the layer that covers the face", "about": "These values are gathered from the members' own records, and the series may have further members that aren't given here. A pair of members is compared in the methods that have both. The methods disagree on it if two put it in opposite orders, each by more than any stated margin, and it's otherwise too close to tell if one is within that margin. Signs are counted likewise. A percentage is null where the mean size is within the margin. Agreement between methods doesn't show that they're right.", "quantities": [{"quantity": "the top above the reactants, in eV", "methods_and_checks": ["Plane-wave PAW DFT. rev-vdW-DF2 made the structures and vibrations, from starts that learned potentials proposed, and r²SCAN+rVV10, optB88-vdW and RPBE are single points on those structures. optB88-vdW is close kin to rev-vdW-DF2, so their agreement shows little. RPBE has no dispersion, so it binds large fragments too weakly, to the slab and to each other. A star marks what is adsorbed. Energies are electronic, with no zero-point energy unless they say so. PET-MAD ran with D3 dispersion. A covered cell keeps its whole layer, and no barrier to getting through that is counted. Against 15 barriers of small molecules on Ru, Rh, Ir and NiAl, derived from measurements (three are those of functionals that match molecular beams, one of them RPBE), the mean absolute error was 0.41 eV (46% of the mean size) in rev-vdW-DF2, 0.50 (55%) in r²SCAN+rVV10, 0.35 (39%) in optB88-vdW and 0.16 (18%) in RPBE. On average rev-vdW-DF2 put the 7 from the gas 0.56 eV (77%) too low, the 5 splittings on the surface 0.29 eV (31%) too low and the 3 recombinations 0.28 eV (22%) too high. In rev-vdW-DF2, 29 differences between them of over 0.2 eV (0.87 on average) were 58% off, and 86% had the right sign. So rev-vdW-DF2 missed our pass mark (0.2 eV and 25%, with differences under 50% off and 85% right in sign). RPBE met it. Trends between faces are barely tested. No measured case had a halogen, a precursor or a large ligand, or was on Mo or a silicide. That check is of clean faces. Among spectators only two values were checked, water's binding among O on Ru and CO's barrier to burning among O on Rh (with 0.44 of a layer, against the measured 0.5), and the mean absolute error was 0.18 eV (20% of the mean size) in rev-vdW-DF2, 0.33 (37%) in r²SCAN+rVV10, 0.18 (21%) in optB88-vdW and 0.27 (30%) in RPBE. These are too few for a pass."], "members": [{"member": "none", "rev-vdW-DF2": 0.96, "r²SCAN+rVV10": 1.09, "optB88-vdW": 0.92, "RPBE": 0.56}, {"member": "Si*, 25 in the cell, or 15.9 a nm²", "note": "The saddle's mode hardly changes the reacting Rh–O distance, so it's mainly another motion, such as a turn, a slide or an approach to the slab. Its own record lists doubts.", "rev-vdW-DF2": 0.07, "r²SCAN+rVV10": 0.09, "optB88-vdW": 0.1, "RPBE": 0.07}, {"member": "B*, 37 in the cell, or 23.5 a nm²", "note": "Its own record lists doubts.", "rev-vdW-DF2": 0.5, "r²SCAN+rVV10": 0.56, "optB88-vdW": 0.48, "RPBE": 0.34}], "agreement": {"margin": 0.05, "all methods but RPBE": {"on_each_member's_sign": {"agree": 3, "disagree": 0}, "on_each_pair's_order": {"agree": 3, "disagree": 0}}, "all methods": {"on_each_member's_sign": {"agree": 3, "disagree": 0}, "on_each_pair's_order": {"agree": 3, "disagree": 0}}, "r²SCAN+rVV10 against rev-vdW-DF2": {"on_each_member's_sign": {"agree": 3, "disagree": 0}, "on_each_pair's_order": {"agree": 3, "disagree": 0}, "mean_difference": 0.07, "mean_absolute_difference_as_percent_of_the_mean_size": 13.7, "mean_absolute_difference_in_changes_between_members_as_percent_of_their_mean_size": 12.4}, "optB88-vdW against rev-vdW-DF2": {"on_each_member's_sign": {"agree": 3, "disagree": 0}, "on_each_pair's_order": {"agree": 3, "disagree": 0}, "mean_difference": -0.01, "mean_absolute_difference_as_percent_of_the_mean_size": 5.9, "mean_absolute_difference_in_changes_between_members_as_percent_of_their_mean_size": 7.9}, "RPBE against rev-vdW-DF2": {"on_each_member's_sign": {"agree": 3, "disagree": 0}, "on_each_pair's_order": {"agree": 3, "disagree": 0}, "mean_difference": -0.187, "mean_absolute_difference_as_percent_of_the_mean_size": 36.6, "mean_absolute_difference_in_changes_between_members_as_percent_of_their_mean_size": 44.9}}}]}